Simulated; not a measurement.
{"formula": "Si", "space_group": "Fd-3m", "property": "point defect", "of": {"defect": "interstitial Si"}, "method": {"name": "HSE06 supercell at one k-point, with the atoms relaxed from where r²SCAN left them after a search in PBEsol, and corrected for its size, with r²SCAN's changes of energy in a larger supercell of 256 atoms", "program": "VASP 6.6.1, with our DFT code for the band gap and the permittivities, our DFT code for the step to the valence-band top, and pydefect 0.10.1 for the correction", "known_error": "This sort of defect wasn't checked systematically, but donors' levels deeper than 0.1 eV were 0.3 eV from measured ones on average, and anion vacancies' 0.5 eV; those tests had no larger supercell and no relaxation in the hybrid. Any check of this hybrid's levels against measurement, here or in the notes, used r²SCAN's step from the supercell's highest filled level to the valence-band top. None was repeated with the hybrid's own step, which is used here. That step is calculated in our DFT code, and is taken to be the same in VASP. None of our checks against measurement used the larger supercell that is used here, or its k-point."}, "notes": ["Each charge's spin was chosen in PBEsol, at a k-point that splits degenerate levels, so a higher one may be the true one. Only the nearest neighbours are listed, so longer bonds may be left out."], "caution": "Some of these results are doubtful; see the notes after them.", "values": {"host_band_gap_eV": 1.15, "stable_charges": null, "transition_levels": [{"charges": "+2/0", "above_valence_band_eV": null, "below_conduction_band_eV": null}, {"charges": "0/-1", "above_valence_band_eV": 1.07, "below_conduction_band_eV": 0.08}]}, "structure": {"origin_choice": 2, "cell": {"a": 5.444}, "sites": [["Si", "8a", 0.125, 0.125, 0.125]], "relaxed_in": "r²SCAN", "starting_structure": "a measured one from the Crystallography Open Database"}, "ground_state": {"method": "r²SCAN", "program": "our DFT code", "energy_above_hull_meV_per_atom": 0, "magnetic_order": "none"}, "notes_on_the_results": {"notes": ["Charges from +4 to −2 were calculated, in a supercell of 54 atoms whose images lie 11.5 Å apart. There, at one mean-value k-point, away from Γ, VASP relaxed 27 defect structures with PBEsol, and then, with r²SCAN, the best at each charge that the defect held. A relaxation stops, often at its first step in the second functional, once it is predicted to gain under 4 meV more in the first or 8 meV in the second, and that gain is counted. One that runs out of steps may have up to 50 meV left. The size correction (after Kumagai and Oba) uses a static permittivity of 11.7.", "VASP then relaxed the perfect cell and five of the defect's structures in HSE06, on the same lattice. The perfect cell's atoms hardly moved. The valence-band top is the perfect cell's highest level, moved by HSE06's own step from its k-point to the true top, and the gap of 1.1 eV is HSE06's by our DFT code. The step from the perfect cell's highest filled level to the valence-band top is 0.23 eV, by two HSE06 runs in our DFT code on r²SCAN's structures: the perfect supercell at its one k-point, and the crystal's own cell on a k-mesh. Having only one k-point shifts that level, usually downwards through the exact exchange, and counting the step from it cancels that error.", "With r²SCAN, VASP also relaxed the states that come within 1 eV of being stable in a larger supercell, of 256 atoms whose images lie 18.9 Å apart, and corrected them likewise. That changed their energies by −0.01 eV at +2, 0.00 eV at +1, +0.16 eV at 0, −0.02 eV at −1 and −0.41 eV at −2. That cell is body-centred cubic, and its one k-point, the zone's corner P, at (¼, ¼, ¼), keeps the whole symmetry of a tetrahedral site. The first cell's k-point doesn't, and so it splits degenerate levels, and can lower a defect's energy and distort it falsely. So a distortion that is described here may be partly or wholly false. HSE06 wasn't run in that cell, and its energies at those charges are given the same changes.", "The structure changes from the first supercell to the larger, by about 0.3 Å at a charge of +1. So that change of energy includes a change of form, which the hybrid may not share, and the levels beside such a charge are less sure.", "At a charge of +1 the hybrid ran the first supercell's state, whose carrier is more like the band's own than the larger cell's is, so that energy may be too high. That leaves the list of stable charges and the level (+2/0) unsettled.", "As the Fermi level rises through the gap, the defect's charge seems to go from +2 to 0, then −1. (+2/0) isn't settled, and came out 0.65 eV above the valence-band top and 0.49 eV below the conduction-band bottom. It takes more than one electron at once, but there the charge +1 lies 0.04 eV higher, so near that a negative U isn't shown. (0/−1) lies 1.07 eV above the valence-band top and 0.08 eV below the conduction-band bottom.", "At a charge of +2, it has 10 Si at 2.43 to 2.80 Å. At a charge of 0, it has 5 Si at 2.31 to 2.78 Å, and one Si atom has moved 1.4 Å away from it. At a charge of −1, with one unpaired electron and 44% of the atoms' spin on two Si, it has 5 Si at 2.26 to 2.71 Å, and one Si atom has moved 1.4 Å away from it.", "The defect's own relaxation in HSE06 gained 0.00 eV at +2, 0.01 eV at +1, 0.01 eV at 0, 0.01 eV at −1 and 0.01 eV at −2.", "No figures are given for its capture of a hole at a charge of 0, since the atoms' relaxation between the two charges was calculated only in the first supercell, whose k-point can distort them falsely.", "The level (0/−1) lies so near the conduction-band bottom that the charge −1 may not be stable.", "The remaining notes are on the crystal's structure and ground state.", "At its size, the gap in r²SCAN is typically 20 to 40% too narrow, by our tests, and can be under half the real one."]}, "run_times": {"this_property": ["Our DFT code, r²SCAN single point (2 atoms, 6×6×6 k-mesh): 5 s on 4 vCPUs (Intel Xeon).", "Our DFT code, HSE06 single point with band energies (2 atoms, 7×7×7 k-mesh, bands at 3 k-points): 4 s on 16 vCPUs (Intel Xeon).", "Our DFT code, r²SCAN single point with band energies (2 atoms, 432 k-points, bands at 4 k-points): 5 s on 4 vCPUs (Intel Xeon).", "Our DFT code, r²SCAN DFPT Γ-point phonons, permittivity and Born charges with their ground state (2 atoms, 7×7×7 k-mesh, 12×12×12 k-mesh for the density and further k-points of its own for the field's response): 14 s on 4 vCPUs (Intel Xeon).", "pydefect, finite-size charge corrections, 35 runs: 2 to 5 s each on 4 vCPUs (AMD EPYC), summing to 80 s.", "Our DFT code, HSE06 single point of the perfect supercell for the step to the valence-band top (54 atoms, 1 k-point): 16 s on 16 vCPUs (Intel Xeon).", "Our DFT code, HSE06 single point with band edges for the step to the valence-band top (2 atoms, 576 k-points): 12 s on 16 vCPUs (Intel Xeon).", "Its runs, timed or not, include those on the perfect crystal, and the semilocal search for the defect's structures."]}}